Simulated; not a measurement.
{"formula": "LaZnInTe3", "space_group": "Cmcm", "property": "band gap", "method": {"name": "HSE06, without phonons or spin–orbit coupling, but for the values that name the coupling", "program": "dft", "known_error": "In our tests on 150 semiconductors to which it gave 1 to 4 eV, HSE06 missed the measured gap by 0.3 eV on average, and was up to about 1 eV too narrow in ionic ones."}, "notes": ["HSE06's band edges were sought on its k-mesh, at points where the ground state's bands lie at or near their edges, and where its own levels pointed to a narrower gap. So a place that symmetry doesn't fix is usually taken from those bands, and is only rough.", "The change that spin–orbit coupling makes to the gap is from HSE06 made self-consistent with it.", "In our tests on 16 gaps under 4 eV, HSE06 with the coupling was 0.2 eV narrower than measured on average, and it can be 1 eV narrower in an ionic crystal.", "Coordinates of k are in the reciprocal axes of the conventional cell."], "values": {"band_gap_eV": 1.45, "gap_type": "indirect", "valence_top_at": "near k = (0, 0.57, 0)", "conduction_bottom_at": "zone-boundary point k = (0, 1, 0)", "least_direct_gap_eV": 1.53, "least_direct_gap_at": "near k = (0, 0.62, 0)", "band_gap_with_spin_orbit_eV": 1.37, "least_direct_gap_with_spin_orbit_eV": 1.46}, "structure": {"cell": {"a": 4.44, "b": 14.954, "c": 11.985}, "sites": [["La", "4a", 0, 0, 0], ["Zn", "4c", 0, 0.4656, 0.25], ["In", "4c", 0, 0.7557, 0.25], ["Te", "4c", 0, 0.0757, 0.25], ["Te", "8f", 0, 0.3575, 0.0742]], "relaxed_in": "r²SCAN+rVV10", "starting_structure": "a calculated one from the Open Quantum Materials Database"}, "ground_state": {"method": "r²SCAN+rVV10", "program": "dft", "energy_above_hull_meV_per_atom": 107, "band_gap_eV": 1.25, "band_gap_with_spin_orbit_eV": 1.19, "magnetic_order": "none"}, "notes_on_the_results": {"notes": ["At their nearest, the two edges' k-points lie 0.18 Å⁻¹ apart."]}, "run_times": {"this_property": ["HSE06 single point with band energies (12 atoms, 48 k-points, bands at 2 k-points): 22 s on 32 vCPUs (AMD EPYC).", "HSE06 single point with band energies (12 atoms, 12 k-points, bands at 2 k-points): 15 s on 16 vCPUs (AMD EPYC).", "HSE06+SOC single point with band energies (12 atoms, 12 k-points, bands at 2 k-points): 68 s on 32 vCPUs (AMD EPYC).", "Together these used 52 vCPU-minutes."]}}